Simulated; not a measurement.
{"formula": "NaPN2", "space_group": "I-42d", "property": "dielectric response", "method": {"name": "r²SCAN perturbation theory, at 0 K", "program": "dft", "known_error": "In our tests against measurements, in r²SCAN, electronic permittivities of main-group and closed-shell compounds were typically 4% too high (65 crystals), and static ones under 20 were 4% off (85, mostly measured at room temperature)."}, "notes": ["The indices and the reflectance, at normal incidence, hold well below the gap and above the vibrations, and the polarisability is by Clausius and Mossotti's relation. A single permittivity is a mean over directions, and the single index and the reflectance follow from the mean electronic permittivity. The principal indices are listed lowest first, and the birefringence is their spread.", "Tensors have x along a and y in the plane of a and b, and a Born tensor is that of the atom at its site's listed position, with a row for each direction of the field.", "The listed frequencies are harmonic, at Γ and transverse, with each degenerate set given once. Stability away from Γ wasn't calculated.", "The static permittivity is for a cell that keeps its shape, so it leaves out any part from a piezoelectric strain.", "The remaining notes are on the crystal's structure and ground state.", "The measured crystal that matches it was made under high pressure, and may be only metastable at normal pressure.", "The gap in r²SCAN is typically 20 to 30% too narrow, by our tests."], "structure": {"cell": {"a": 4.959, "c": 6.983}, "sites": [["Na", "4a", 0, 0, 0], ["P", "4b", 0, 0, 0.5], ["N", "8d", 0.3741, 0.25, 0.125]], "relaxed_in": "r²SCAN", "starting_structure": "a measured one from the Crystallography Open Database"}, "values": {"static_permittivity": 9.34, "electronic_permittivity": 3.78, "ionic_permittivity": 5.55, "refractive_index": 1.94, "principal_refractive_indices": [1.935, 1.95, 1.95], "birefringence": 0.015, "reflectance_below_the_gap": 0.103, "electronic_polarisability_Å3_per_formula_unit": 4.93, "static_permittivity_tensor": [[7.82, 0, 0], [0, 7.82, 0], [0, 0, 12.4]], "electronic_permittivity_tensor": [[3.8, 0, 0], [0, 3.8, 0], [0, 0, 3.74]], "born_charges_e": [{"site": "Na", "mean": 1.06, "tensor": [[1.02, 0.01, 0], [-0.01, 1.02, 0], [0, 0, 1.13]]}, {"site": "P", "mean": 4.02, "tensor": [[4.13, -0.92, 0], [0.92, 4.13, 0], [0, 0, 3.78]]}, {"site": "N", "mean": -2.54, "tensor": [[-1.85, 0, 0], [0, -3.3, 1.14], [0, 1.16, -2.46]]}], "infrared_active_frequencies_cm-1": [150, 235, 267, 314, 526, 565, 761, 999, 1029], "permittivity_that_each_adds": [1.83, 0.12, 0.45, 0.02, 0.67, 1.03, 0.32, 0.37, 0.73], "other_optical_frequencies_cm-1": [180, 453, 496, 612, 715, 1110], "highest_polar_longitudinal_frequency_cm-1": 1202}, "ground_state": {"method": "r²SCAN", "program": "dft", "energy_above_hull_meV_per_atom": 0, "magnetic_order": "none"}, "notes_on_the_results": {"notes": ["Of the 5.55 that the ions add to the mean permittivity, 1.83 comes from the vibration at 150 cm⁻¹ (kinetic energy 72% Na, 16% N and 12% P), 1.03 from that at 565 cm⁻¹ (59% P and 41% N) and 0.73 from that at 1029 cm⁻¹ (86% N and 14% P). The polar vibrations' mean frequency, weighted by what each adds and taken over inverse squares, is 238 cm⁻¹.", "The lowest optical vibration's kinetic energy is 72% Na, 16% N and 12% P, and the highest one's 100% N."]}, "run_times": {"this_property": ["r²SCAN DFPT Γ-point phonons, permittivity and Born charges with their ground state (8 atoms, 5×5×5 k-mesh, further k-points of its own for the field's response): 13 s on 4 vCPUs (AMD EPYC 9R45)."]}}